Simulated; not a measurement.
{"material": "amorphous Ge₃₁Sb₃₀Se₃₄S₅", "family": "selector and phase-change alloys", "design": {"base": "Se", "second": "Sb", "second_percent": 30, "third": "Ge", "third_percent": 31, "fourth": "S", "fourth_percent": 5}, "nominal_atomic_percent": {"Ge": 31.0, "S": 5.0, "Sb": 30.0, "Se": 34.0}, "method": "One cell of this glass, which learned potentials quenched from the melt and DFT then relaxed. One cell's values scatter about the glass's. The melts were cooled under a load, which was chosen to bring six trial glasses near their measured densities. So fast a quench leaves more disorder than a real glass has, and the composition may really crystallise or unmix. The cells were relaxed in r²SCAN+rVV10 at one k-point, without spin, first by VASP and then more tightly by our DFT code, which moved this cell's atoms by up to 0.05 Å. The density, the neighbours, the spectrum and HSE06's levels are our DFT code's, of the cells as it left them. The moduli, the formation energy and any dielectric constant are VASP's, of the cells as VASP had left them. A cell counts as relaxed if no force is over 0.15 eV/Å. A learned potential proposes how the ions follow a strain or a field, and directions in which it slides are pinned. That can leave one cell's modulus a fifth too high. The moduli are Voigt's averages, an upper bound. Neighbours are counted within 0.4 Å of the sum of their covalent radii but not across four-membered rings, and their means are over the atoms. The mean bond length averages each kind of bond's median. The formation energy is from the elements' crystals and molecules, whose runs had their own cutoff and k-meshes, with no correction. The electrons' responses are plain r²SCAN's. The spectrum is our DFT code's, of independent electrons on a 2×2×2 mesh, with the empty bands raised by HSE06's shift. Tauc's line is fitted where α is 100,000 to 400,000 per cm. The index is at 1550 nm, from that spectrum alone. The index leaves out the defects' absorption, below the Tauc gap or under 0.25 eV in r²SCAN. From that cut up to the foot of the range of Tauc's fit, or to 0.2 eV above the cut if that is higher, ε₂ is capped by a curve of Tauc's form, (1 − cut/E)², which is scaled to meet the spectrum there, so that ε₂ falls to zero with no step. That shape is a choice. The cut, and the share of ε₂ that the cap keeps, are the whole glass's. A nearly gapless cell's index can be a fifth from the others'. In plain r²SCAN this cell's gap is 0.30 eV at Γ, but 0.01 eV on the spectrum's mesh, so a gap at Γ overstates its band gap.", "check_against_measurements": {"summary": "Against measurements on chalcogenide films and glasses, this method's mean error, and its root-mean-square error in a change, were: density 3% low and 4% (32 cases, and 1 with no value); Young's modulus 14% low and 20% (32 cases); index 7% high and 11% (18 cases); dielectric constant κ 4% high and 24% (8 cases, and 2 with no value); Tauc gap 22% low and 29% (27 cases). Over amorphous materials of all sorts, they were 1% high and 2% for 50 bond lengths, and 1% high and 13% for 53 coordination numbers. Between like materials the Tauc gap did no better than predicting no change. There were too few cases to judge dielectric constant κ. No formation energy or thermal conductivity was compared. The check didn't have the cap on the spectrum, or our DFT code's relaxation, spectra and levels, so the errors with those are untested.", "properties": {"density": {"bar": "met", "least_change_taken_as_resolved": "10%"}, "Young's modulus": {"bar": "missed, with an error in a change of 20%, against a bar of 13% and 44% for predicting no change", "least_change_taken_as_resolved": "22%"}, "refractive index": {"bar": "missed, with an error in a change of 11%, against a bar of 3.5% and 22% for predicting no change", "least_change_taken_as_resolved": "13%"}, "mean bond length": {"bar": "missed, with an error in a change of 2.7% among films, against a bar of 2% and 22% for predicting no change", "least_change_taken_as_resolved": "4%"}, "mean coordination number": {"bar": "missed, with an error in a change of 13% (15% among films), against a bar of 10% and 69% for predicting no change", "least_change_taken_as_resolved": "17%"}}, "failed": {"Tauc gap, between like materials": "an error in a change of 29%, against a bar of 9% and 24% for predicting no change"}}, "atoms_in_the_cell": {"Ge": 31, "S": 5, "Sb": 30, "Se": 34}, "density_g_per_cm3": 5.14, "youngs_modulus_gpa": null, "mean_coordination": 2.92, "mean_bond_length_angstrom": 2.573, "formation_energy_ev_per_atom": -0.05, "refractive_index": 4.308, "tauc_gap_ev": null, "bulk_modulus_gpa": null, "shear_modulus_gpa": null, "hse06_gap_between_levels_at_gamma_ev": 0.434, "failures": ["It gave no response to a field. As VASP had left it, its gap in r²SCAN is under 0.25 eV, which is too narrow for a finite field."], "structure_from_the_learned_potential": {"cubic_cell_side_angstrom": 14.153, "positions_angstrom": {"Ge": [[6.183, 9.864, 8.607], [11.356, 2.188, 13.83], [14.029, 9.271, 0.998], [11.392, 9.176, 4.048], [3.75, 9.212, 1.861], [2.293, 8.336, 12.066], [0.76, 12.848, 7.306], [13.649, 9.128, 6.959], [4.944, 5.797, 7.188], [10.442, 1.214, 11.744], [13.441, 3.368, 13.292], [9.361, 4.995, 10.846], [3.071, 7.597, 3.74], [4.035, 12.62, 10.444], [12.426, 10.639, 13.747], [2.877, 1.504, 8.74], [11.49, 12.228, 6.226], [0.382, 3.064, 6.222], [0.774, 13.702, 4.714], [9.726, 1.729, 5.491], [9.237, 11.632, 7.027], [5.763, 3.019, 0.635], [6.758, 6.08, 13.173], [8.672, 6.864, 7.256], [5.674, 10.805, 6.057], [6.851, 11.458, 1.917], [9.048, 5.192, 13.319], [10.222, 4.567, 7.061], [7.642, 6.024, 9.431], [10.396, 8.134, 12.003], [7.635, 13.353, 3.466]], "S": [[3.368, 6.582, 11.168], [0.48, 3.766, 0.98], [11.987, 9.627, 11.752], [8.423, 9.193, 11.934], [13.71, 12.21, 12.68]], "Sb": [[0.408, 13.98, 0.033], [12.897, 11.378, 8.283], [12.435, 11.625, 3.797], [10.256, 11.859, 0.713], [11.018, 12.919, 10.813], [0.539, 7.601, 4.631], [2.258, 4.328, 11.642], [13.133, 3.28, 9.647], [3.451, 7.832, 8.165], [9.08, 13.64, 8.761], [11.326, 0.571, 7.269], [0.568, 7.423, 8.772], [9.52, 3.421, 1.146], [12.773, 7.43, 2.519], [10.271, 2.855, 9.646], [6.397, 4.82, 2.603], [12.988, 3.242, 2.773], [1.646, 10.988, 1.977], [7.703, 1.195, 0.654], [3.839, 0.09, 2.472], [8.659, 12.193, 12.392], [3.422, 12.057, 13.061], [4.649, 1.17, 6.665], [13.676, 5.39, 11.555], [3.597, 4.924, 3.419], [6.908, 1.678, 8.649], [8.6, 9.497, 1.253], [0.793, 10.543, 4.736], [6.487, 7.839, 11.058], [2.766, 11.359, 8.33]], "Se": [[7.425, 12.733, 5.828], [6.075, 1.038, 3.514], [1.022, 9.473, 10.396], [6.702, 6.694, 5.848], [0.419, 4.578, 4.259], [3.546, 8.884, 5.791], [5.781, 12.704, 0.092], [5.125, 10.749, 3.416], [0.333, 1.508, 12.164], [10.609, 6.905, 14.012], [9.723, 0.342, 3.477], [7.785, 2.781, 6.432], [4.117, 0.876, 10.689], [10.463, 3.879, 4.715], [9.005, 9.189, 3.816], [3.823, 4.113, 5.902], [13.134, 1.344, 4.878], [10.822, 6.782, 10.131], [4.008, 12.624, 6.376], [11.513, 8.259, 6.281], [0.694, 0.534, 8.838], [5.932, 6.888, 1.099], [8.081, 0.768, 12.211], [5.717, 4.013, 12.605], [8.6, 9.564, 8.113], [12.865, 4.668, 7.448], [3.602, 1.964, 0.691], [5.771, 4.53, 9.063], [1.069, 7.526, 13.936], [2.282, 3.834, 9.065], [2.507, 1.301, 4.419], [12.276, 0.506, 1.132], [4.2, 9.629, 12.635], [6.325, 11.985, 9.887]]}}, "structure_relaxed_by_dft": {"cubic_cell_side_angstrom": 14.139, "positions_angstrom": {"Ge": [[6.107, 9.834, 8.557], [11.336, 2.087, 13.851], [14.021, 9.259, 0.987], [11.408, 9.232, 4.098], [3.861, 9.312, 1.797], [2.207, 8.341, 12.061], [0.798, 12.98, 7.204], [13.766, 9.223, 6.951], [4.896, 5.86, 7.188], [10.498, 1.126, 11.737], [13.324, 3.381, 13.265], [9.306, 4.915, 10.81], [3.123, 7.674, 3.676], [4.071, 12.655, 10.259], [12.372, 10.619, 13.803], [2.917, 1.498, 8.776], [11.519, 12.245, 6.17], [0.414, 3.115, 6.231], [0.784, 13.824, 4.639], [9.649, 1.812, 5.552], [9.285, 11.501, 6.957], [5.701, 2.981, 0.633], [6.729, 6.024, 13.142], [8.609, 6.924, 7.34], [5.782, 10.681, 5.973], [6.899, 11.527, 1.606], [9.002, 5.076, 13.289], [10.309, 4.704, 7.143], [7.592, 6.023, 9.463], [10.396, 8.025, 12.067], [7.81, 13.121, 3.506]], "S": [[3.346, 6.591, 11.205], [0.378, 3.868, 0.947], [11.975, 9.541, 11.831], [8.43, 9.105, 12.058], [13.486, 12.254, 12.661]], "Sb": [[0.426, 13.896, 0.018], [12.961, 11.511, 8.242], [12.468, 11.654, 3.751], [10.279, 11.831, 0.832], [10.929, 12.749, 10.886], [0.583, 7.65, 4.589], [2.235, 4.322, 11.635], [13.134, 3.303, 9.561], [3.389, 7.83, 8.219], [9.109, 13.501, 8.756], [11.271, 0.559, 7.275], [0.528, 7.419, 8.814], [9.432, 3.296, 1.121], [12.744, 7.482, 2.546], [10.284, 2.796, 9.628], [6.427, 4.815, 2.547], [12.964, 3.258, 2.795], [1.657, 11.031, 1.837], [7.59, 1.096, 0.699], [3.917, 0.0, 2.445], [8.574, 12.144, 12.558], [3.112, 12.17, 12.713], [4.656, 1.05, 6.668], [13.632, 5.383, 11.507], [3.661, 5.018, 3.351], [6.895, 1.443, 8.664], [8.742, 9.452, 1.356], [0.87, 10.589, 4.599], [6.463, 7.829, 11.129], [2.808, 11.458, 8.144]], "Se": [[7.45, 12.697, 5.94], [6.18, 0.862, 3.457], [0.982, 9.49, 10.373], [6.65, 6.858, 5.901], [0.541, 4.538, 4.223], [3.509, 8.917, 5.791], [5.304, 12.742, 14.0], [5.404, 10.59, 3.312], [0.297, 1.544, 12.169], [10.711, 6.64, 13.953], [9.739, 0.466, 3.547], [7.71, 2.788, 6.525], [4.208, 0.905, 10.713], [10.401, 3.984, 4.8], [9.028, 9.329, 3.97], [3.814, 4.211, 5.835], [13.107, 1.438, 4.968], [10.749, 6.75, 10.115], [4.087, 12.525, 6.131], [11.593, 8.312, 6.313], [0.806, 0.408, 9.018], [5.847, 6.863, 1.049], [8.115, 0.691, 12.227], [5.698, 3.928, 12.571], [8.589, 9.522, 8.218], [12.861, 4.815, 7.429], [3.525, 1.994, 0.817], [5.727, 4.552, 9.025], [0.941, 7.459, 13.876], [2.291, 3.842, 9.069], [2.58, 1.342, 4.397], [12.359, 0.543, 1.265], [4.011, 9.735, 12.67], [6.33, 11.859, 9.97]]}}, "structure_as_vasp_had_left_it": {"cubic_cell_side_angstrom": 14.146, "positions_angstrom": {"Ge": [[6.104, 9.831, 8.574], [11.337, 2.082, 13.859], [14.028, 9.267, 0.982], [11.413, 9.231, 4.092], [3.872, 9.312, 1.796], [2.211, 8.349, 12.06], [0.801, 12.969, 7.215], [13.773, 9.207, 6.945], [4.895, 5.851, 7.191], [10.507, 1.123, 11.735], [13.32, 3.389, 13.268], [9.307, 4.912, 10.82], [3.136, 7.682, 3.69], [4.079, 12.663, 10.267], [12.377, 10.631, 13.806], [2.921, 1.498, 8.773], [11.52, 12.25, 6.167], [0.435, 3.122, 6.236], [0.787, 13.817, 4.649], [9.666, 1.828, 5.554], [9.284, 11.512, 6.962], [5.698, 2.981, 0.636], [6.727, 6.031, 13.154], [8.607, 6.933, 7.342], [5.776, 10.682, 5.983], [6.905, 11.531, 1.606], [9.0, 5.074, 13.303], [10.325, 4.722, 7.143], [7.594, 6.028, 9.471], [10.394, 8.031, 12.076], [7.819, 13.132, 3.506]], "S": [[3.349, 6.59, 11.209], [0.369, 3.887, 0.944], [11.98, 9.545, 11.834], [8.425, 9.115, 12.067], [13.492, 12.267, 12.658]], "Sb": [[0.442, 13.898, 0.013], [12.959, 11.498, 8.245], [12.469, 11.662, 3.739], [10.284, 11.847, 0.835], [10.933, 12.746, 10.878], [0.582, 7.646, 4.586], [2.232, 4.316, 11.651], [13.156, 3.304, 9.565], [3.383, 7.815, 8.241], [9.099, 13.52, 8.759], [11.282, 0.564, 7.282], [0.512, 7.407, 8.829], [9.431, 3.29, 1.134], [12.748, 7.476, 2.534], [10.296, 2.799, 9.623], [6.439, 4.81, 2.557], [12.976, 3.237, 2.796], [1.663, 11.041, 1.832], [7.584, 1.084, 0.696], [3.917, 14.137, 2.447], [8.571, 12.146, 12.558], [3.111, 12.186, 12.723], [4.667, 1.062, 6.66], [13.635, 5.4, 11.51], [3.662, 5.018, 3.352], [6.9, 1.489, 8.668], [8.748, 9.452, 1.348], [0.87, 10.599, 4.595], [6.451, 7.841, 11.134], [2.818, 11.445, 8.156]], "Se": [[7.447, 12.707, 5.939], [6.184, 0.87, 3.451], [0.984, 9.499, 10.372], [6.639, 6.872, 5.905], [0.549, 4.538, 4.217], [3.49, 8.924, 5.816], [5.308, 12.751, 14.019], [5.406, 10.602, 3.319], [0.307, 1.559, 12.173], [10.71, 6.645, 13.965], [9.747, 0.479, 3.546], [7.72, 2.812, 6.509], [4.219, 0.91, 10.714], [10.424, 4.0, 4.796], [9.03, 9.326, 3.965], [3.829, 4.189, 5.835], [13.121, 1.435, 4.988], [10.748, 6.754, 10.122], [4.085, 12.533, 6.14], [11.592, 8.304, 6.308], [0.807, 0.406, 9.021], [5.853, 6.868, 1.065], [8.12, 0.689, 12.225], [5.689, 3.933, 12.582], [8.59, 9.526, 8.222], [12.886, 4.831, 7.433], [3.515, 1.998, 0.831], [5.732, 4.542, 9.031], [0.945, 7.466, 13.876], [2.293, 3.841, 9.078], [2.584, 1.333, 4.41], [12.376, 0.535, 1.262], [4.013, 9.748, 12.677], [6.337, 11.863, 9.985]]}}, "notes_on_the_results": {"why_null": "Values of tauc_gap_ev that aren't known to be sound are left out. Values of youngs_modulus_gpa, bulk_modulus_gpa and shear_modulus_gpa that aren't known to be sound are left out."}, "run_times": ["melt and quench on a learned NEP in LAMMPS, and an anneal on PET-MAD-S 1.6, 6 runs (100 atoms): 1,200 to 2,021 s each on 4 vCPUs (AMD EPYC).", "r²SCAN+rVV10 relaxation in our DFT code, 6 runs (100 atoms): 97 to 182 s each on 8 vCPUs (AMD EPYC).", "r²SCAN optical spectrum and HSE06 levels in our DFT code, 6 runs (100 atoms): 93 to 159 s each on 16 vCPUs (AMD EPYC)."]}